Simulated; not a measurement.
{"formula": "Cs2KAl3F12", "space_group": "R-3m", "property": "band gap under pressure", "method": {"name": "r²SCAN, from cells of slightly less and more volume with the shape and atoms relaxed, at 0 K", "program": "dft", "known_error": "In our tests of r²SCAN on nine mostly stiff crystals without moments, the gap's dE/d ln V was on average 1.0 eV from the measured one and its dE/dP 7 meV per GPa, though a soft crystal's error per GPa can be many times that."}, "notes": ["The remaining notes are on the crystal's structure and ground state.", "The gap of a halide in r²SCAN is typically 25 to 35% too narrow, by our tests."], "caution": "Some of these results are doubtful; see the notes after them.", "structure": {"cell": {"a": 7.07, "c": 18.76}, "sites": [["Cs", "6c", 0, 0, 0.3829], ["K", "3a", 0, 0, 0], ["Al", "9d", 0.5, 0, 0.5], ["F", "18h", 0.1244, 0.8756, 0.1597], ["F", "18h", 0.1541, 0.8459, 0.7402]], "relaxed_in": "r²SCAN", "starting_structure": "a calculated one from the Materials Cloud three-dimensional crystals database, as copied in the data set Massive Atomic Diversity"}, "values": {"gap_slope_with_pressure_meV_per_GPa": 154, "gap_slope_with_log_volume_eV": -6.76, "least_direct_gap_slope_with_log_volume_eV": -6.76, "hydrostatic_bulk_modulus_GPa": 43.8}, "ground_state": {"method": "r²SCAN", "program": "dft", "energy_above_hull_meV_per_atom": 0, "band_gap_eV": 8.11, "magnetic_order": "none"}, "notes_on_the_results": {"notes": ["With 2% less and more volume (steps of 0.02 in ln V), and the shape and atoms relaxed, the pressure changes by +0.92 and −0.83 GPa, which is a bulk modulus of 43.8 GPa. Each 1% of volume changes a by 0.21% and c by 0.58%.", "The r²SCAN gap changes by +136 meV when squeezed and by −134 meV when stretched, so dE/d ln V is −6.76 eV and dE/dP is 154.5 meV per GPa.", "The least direct gap changes by +136 meV when squeezed and by −134 meV when stretched, so its dE/d ln V is −6.76 eV and its dE/dP is 154.5 meV per GPa.", "In this method a strain lowers the structure's energy, so it is mechanically unstable, and these results are for it with its symmetry kept."]}, "run_times": {"this_property": ["r²SCAN relaxation in a fixed cell, 5 runs (18 atoms, 162 k-points): from 7 s (1 step) to 15 s (4 steps) on 16 vCPUs (AMD EPYC), summing to 56 s.", "r²SCAN single point with band energies, 3 runs (18 atoms, 50 k-points, bands at 13 k-points): 12 to 16 s each on 4 vCPUs (AMD EPYC), summing to 40 s.", "Together these used 18 vCPU-minutes."]}}